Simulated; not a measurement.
{"property": "hyperfine couplings of a paramagnetic defect, as ESR and ENDOR would see them", "host": "monoclinic ZrO₂", "formula": "ZrO2", "defect": "Al on a site of Zr next to C on a site of O", "symbol": "Al_Zr–C_O", "charge": 0, "spin_S": "1/2", "lies_on": "site 2 of O's 2 kinds (3 Zr at a mean 2.09 Å in the crystal)", "method": "Every coupling is calculated by DFT, and not measured, in the plane-wave PAW program VASP 6.6.1 (a patched build), with the tensors as in Szász, Hornos, Marsman and Gali (Phys. Rev. B 88, 075202). Each is under its method's name: the screened hybrid HSE06; DD-PBE0, an unscreened hybrid with a share of 1/ε∞ = 0.206 of exact exchange (with ε∞ from r²SCAN in our DFT code); the meta-GGA r²SCAN; or the GGA PBEsol. With less exact exchange a trapped carrier tends to spread further. The cell has 144 sites, on r²SCAN's lattice from our DFT code, with the Γ point alone, a cutoff of 400 eV and the PAW files Al_GW, C, O and Zr_sv_GW. The starting structure and the spin came from an earlier search over sites, shapes and spins, in r²SCAN and HSE06 in our DFT code. HSE06 relaxed it at that spin, aiming at forces under 0.05 eV/Å. Each method was then made self-consistent at that one structure and spin, from HSE06's orbitals. The contact term includes VASP's perturbative term for the core's polarisation at C and O, which VASP finds with a GGA's potential in every method. It leaves out the frozen core's polarisation at Al and Zr. The calculation is scalar-relativistic, with no spin–orbit coupling, and so has no g shift and no orbital term. It has no vibrations either. Nuclear spins, moments and abundances are from EasySpin's table, after Stone (IAEA INDC(NDS)-0658 and 0650).", "lab_check": "For nuclei other than transition-metal guests' own, the method passed its check against 73 measured couplings of 45 centres: HSE06's median error in a coupling's size was 7%, with 65 within 30%. DD-PBE0's was 7%, r²SCAN's 10% and PBEsol's 19%. HSE06's median error in 16 measured quadrupole couplings' sizes was 8%, and 58 of 71 centres had the point group of their source's model. Signs weren't checked, and many of the measured values were read from abstracts or from others' tables. Another 8 measured centres have no finished calculation.", "known_error": "In tests in HSE06 on a few centres, the largest coupling of the atom with the most spin changed by up to 7% in a cell twice as large (5 centres, in SiC, AlN, Si₃N₄ and HfO₂), by up to 3% with a higher cutoff and finer grids (9 centres), and by under 1% when relaxed further (10). In the first two of those tests, weaker couplings changed by up to 11% and 6%. All of those were at the Γ point. For five more centres in smaller cells of InGaZnO₄, In₂O₃ and ZnO, three of them at a mean-value point, the higher cutoff and finer grids changed none by over 4%. In narrower gaps the spin reaches further, and the errors are larger: for Se⁺ in Si, in PBEsol, 512 sites on a mesh changed the nearest Si's coupling by about 20%, and a weaker one by over a factor of two. Each PAW file was tested on a few small radicals or free ions, against all-electron X2C in PySCF in the same functional, with the coupling's operator by our own code. Each isotope below has VASP's error in a for the worst test with s-like spin, and for the worst with pure p or d spin, whose a comes from polarisation alone, where there was such a test. Those errors are percentages of the all-electron HSE06 value, and a positive one lies on the side away from zero. With p or d spin, much of r²SCAN's and PBEsol's difference from HSE06 in a is this error in the core's treatment, so b and the atoms' spins compare the functionals more fairly. The field gradients weren't tested in that way. Quadrupole couplings of B, Zn, Ga, Ge and In may be somewhat off. Searching 61 defects again, with three times the random moves, found a lower state at 7 of their 183 stable charges (4%).", "definitions": "Couplings are for H = S·A·I, with the state's whole spin S, and include the sign of the isotope's magnetic moment. The isotropic part a is the contact term. The axial part b is half of the dipolar principal value of largest size, so an axial tensor has a + 2b along its axis and a − b across it. At g = 2, 28.0 MHz splits a line by 1 mT. Vzz is the electric field gradient's principal value of largest size, and η is |Vxx − Vyy|/|Vzz|. In the methods other than HSE06, b and Vzz are from the principal values whose axes lie nearest to HSE06's. An atom's spin is the net spin, in electrons, of all the space that is nearer to it than to any other atom, so a vacancy's is shared among its neighbours. The parts by angular momentum are those within its PAW sphere, which misses much of a diffuse orbital and can take in some of a neighbour's. Places are in Å from the defect's middle. They and the axes are in the Cartesian frame of the primitive cell below. A small v is a vacancy.", "notes": ["In the search this charge was never the lowest, at any Fermi level in the gap, so it would be seen only out of equilibrium, as after light or irradiation.", "The quadrupole coupling of Al may be somewhat too small, through its PAW file.", "A small a of Zr is rough, and wasn't used in finding the point group. The couplings were calculated with VASP's fine grid doubled. "], "structure_in_HSE06": {"in_words": "One Al lies 0.53 Å from a 7-fold site of Zr, with 4 O at 1.78 to 2.25 Å and 1 C at 1.95 Å. One C lies between the sites, with 1 O at 1.45 Å, 1 Al at 1.95 Å and 2 Zr at 2.22 to 2.78 Å. A 3-fold site of O is empty, 2.43 Å from the Al and 1.15 Å from the C. Those two atoms are 1.95 Å apart.", "atoms_as_element_x_y_z_spin": ["Al 0.36 1.13 -0.77 0.01", "C 0.35 -0.37 0.47 0.73", "O 1.53 -0.39 1.32 0.08", "O -1.23 1.94 -0.77 0.01", "O 1.52 2.28 -1.63 0.00", "O -0.24 0.17 -2.28 0.01", "Zr -2.54 -1.92 0.01 -0.01", "Zr 0.00 -1.47 2.37 0.00", "O 1.18 2.26 0.99 0.01", "O -1.70 -2.49 1.84 0.00", "O 2.24 -0.44 -1.54 0.04", "O -1.23 -3.28 -0.72 0.00", "Zr 2.65 -1.84 -0.04 0.04", "O 1.15 -3.04 1.02 0.02", "O -1.19 0.05 2.99 0.02", "O -3.07 -0.38 -1.36 0.00", "O -3.52 -0.31 1.24 0.00"]}, "spin_on_all_atoms_by_element": {"HSE06": {"Al": 0.01, "C": 0.73, "O": 0.21, "Zr": 0.06}, "DD-PBE0": {"Al": 0.01, "C": 0.72, "O": 0.21, "Zr": 0.06}, "r²SCAN": {"Al": 0.0, "C": 0.72, "O": 0.22, "Zr": 0.06}, "PBEsol": {"Al": 0.01, "C": 0.66, "O": 0.24, "Zr": 0.09}}, "isotopes": {"¹³C": {"I": "1/2", "γ/2π_MHz/T": 10.708, "natural_abundance_percent": 1.07, "tests_on_radicals": {"with s-like spin": {"all_electron_a_in_HSE06_MHz": 288, "VASP's_error_percent": {"HSE06": 1, "r²SCAN": 9, "PBEsol": 5}}, "with pure p spin": {"all_electron_a_in_HSE06_MHz": 83.2, "VASP's_error_percent": {"HSE06": 5, "r²SCAN": 40, "PBEsol": 19}}, "VASP's_error_in_b_in_HSE06_percent": 3}}, "²⁷Al": {"I": "5/2", "γ/2π_MHz/T": 11.103, "Q_barn": 0.1466, "natural_abundance_percent": 100.0, "tests_on_radicals": {"with s-like spin": {"all_electron_a_in_HSE06_MHz": 640, "VASP's_error_percent": {"HSE06": -1, "r²SCAN": -5, "PBEsol": 0}}, "with pure p spin": {"all_electron_a_in_HSE06_MHz": -118, "VASP's_error_percent": {"HSE06": 4, "r²SCAN": 11, "PBEsol": -4}}, "VASP's_error_in_b_in_HSE06_percent": 0}}, "¹⁷O": {"I": "5/2", "γ/2π_MHz/T": -5.774, "Q_barn": -0.0256, "natural_abundance_percent": 0.038, "tests_on_radicals": {"with s-like spin": {"all_electron_a_in_HSE06_MHz": -275, "VASP's_error_percent": {"HSE06": 3, "r²SCAN": 15, "PBEsol": 6}}, "with pure p spin": {"all_electron_a_in_HSE06_MHz": -58.8, "VASP's_error_percent": {"HSE06": 5, "r²SCAN": 69, "PBEsol": 19}}, "VASP's_error_in_b_in_HSE06_percent": 2}}, "⁹¹Zr": {"I": "5/2", "γ/2π_MHz/T": -3.975, "Q_barn": -0.176, "natural_abundance_percent": 11.22, "tests_on_radicals": {"with pure d spin": {"all_electron_a_in_HSE06_MHz": 241, "VASP's_error_percent": {"HSE06": 16, "r²SCAN": 58}}, "with s-like spin": {"all_electron_a_in_HSE06_MHz": -255, "VASP's_error_percent": {"HSE06": -12, "r²SCAN": -9, "PBEsol": -10}}, "VASP's_error_in_b_in_HSE06_percent": 0}}}, "about_the_shells": "No symmetry was imposed on the runs. The approximate point group has those of the crystal's operations that keep the nearby atoms within 0.07 Å (0.2 Å in a flexible network, if its bonds match), and the main spins and their couplings within 15%, in HSE06 or on a mesh if one was run. Spins and tensors are averaged over it, since the supercell and its k-point often have less symmetry than the defect. Where they split like nuclei by more than that, the group found is too low. A shell is the nuclei of one element that lie about as far from the defect's middle and whose principal values match within about 5% of the largest, by symmetry or by chance. Its values are their mean, and its place, neighbours and axis are those of one of them. Only the defect's own atoms, those with the most spin and the most strongly coupled are given, and none that lies nearly as close to the defect's image in the next cell. The values are for one frozen structure, whose spin can be gathered on fewer atoms than ESR finds. A real centre that hops or tunnels between like distortions shows their average, and one on another of the host's sites may differ.", "approximate_point_group": "C1", "shells": [{"nucleus": "¹³C", "count": 1, "role": "the defect's own and the one with the most spin in HSE06", "place_Å": "0.35 -0.37 0.47", "neighbours": "1 O at 1.45 Å, 1 Al at 1.95 Å and 2 Zr at 2.22 to 2.78 Å", "spin_on_each_atom": {"HSE06": 0.726, "DD-PBE0": 0.719, "r²SCAN": 0.72, "PBEsol": 0.661}, "spin_in_its_sphere_in_HSE06": {"s": 0.024, "p": 0.358}, "isotropic_a_MHz": {"HSE06": 83.9, "DD-PBE0": 80.3, "r²SCAN": 151, "PBEsol": 64.4}, "core's_part_of_a_in_HSE06_MHz": -75.9, "axial_b_MHz": {"HSE06": 65.6, "DD-PBE0": 65.2, "r²SCAN": 67.5, "PBEsol": 59.3}, "principal_values_in_HSE06_MHz": [215, 22.2, 14.2], "axis_of_b_in_HSE06": "-0.40 0.68 0.62"}, {"nucleus": "²⁷Al", "count": 1, "role": "the defect's own", "place_Å": "0.36 1.13 -0.77", "from_the_nearest_atom_with_the_most_spin_Å": 1.95, "neighbours": "3 O at 1.78 to 1.89 Å and 1 C at 1.95 Å", "spin_on_each_atom": {"HSE06": 0.006, "DD-PBE0": 0.006, "r²SCAN": 0.003, "PBEsol": 0.007}, "spin_in_its_sphere_in_HSE06": {"s": -0.004, "p": -0.001, "d": 0.003}, "isotropic_a_MHz": {"HSE06": -33.6, "DD-PBE0": -32.6, "r²SCAN": -37.6, "PBEsol": -28.9}, "axial_b_MHz": {"HSE06": 1.88, "DD-PBE0": 1.86, "r²SCAN": 1.82, "PBEsol": 1.71}, "principal_values_in_HSE06_MHz": [-35.8, -35.1, -29.8], "axis_of_b_in_HSE06": "-0.35 -0.03 0.94", "quadrupole_coupling_eQVzz/h_MHz": {"HSE06": -14.6, "DD-PBE0": -14.5, "r²SCAN": -14.2, "PBEsol": -13.8}, "η_in_HSE06": 0.47}, {"nucleus": "¹⁷O", "count": 1, "place_Å": "1.53 -0.39 1.32", "from_the_nearest_atom_with_the_most_spin_Å": 1.45, "neighbours": "1 C at 1.45 Å and 3 Zr at 2.15 to 2.29 Å", "spin_on_each_atom": {"HSE06": 0.084, "DD-PBE0": 0.085, "r²SCAN": 0.085, "PBEsol": 0.088}, "spin_in_its_sphere_in_HSE06": {"s": 0.001, "p": 0.051}, "isotropic_a_MHz": {"HSE06": -8.72, "DD-PBE0": -7.88, "r²SCAN": -19.8, "PBEsol": -2.35}, "core's_part_of_a_in_HSE06_MHz": 9.91, "axial_b_MHz": {"HSE06": -13.4, "DD-PBE0": -13.4, "r²SCAN": -12.4, "PBEsol": -13.3}, "principal_values_in_HSE06_MHz": [-35.4, 5.84, 3.43], "axis_of_b_in_HSE06": "-0.35 0.69 0.64", "quadrupole_coupling_eQVzz/h_MHz": {"HSE06": -6.27, "DD-PBE0": -6.25, "r²SCAN": -6.34, "PBEsol": -5.87}, "η_in_HSE06": 0.48}, {"nucleus": "¹⁷O", "count": 1, "place_Å": "2.24 -0.44 -1.54", "from_the_nearest_atom_with_the_most_spin_Å": 2.76, "neighbours": "3 Zr at 2.10 to 2.19 Å", "spin_on_each_atom": {"HSE06": 0.035, "DD-PBE0": 0.036, "r²SCAN": 0.037, "PBEsol": 0.042}, "spin_in_its_sphere_in_HSE06": {"s": 0.002, "p": 0.025}, "isotropic_a_MHz": {"HSE06": -13.9, "DD-PBE0": -13.5, "r²SCAN": -15.6, "PBEsol": -11.5}, "core's_part_of_a_in_HSE06_MHz": 4.16, "axial_b_MHz": {"HSE06": -5.33, "DD-PBE0": -5.42, "r²SCAN": -5.77, "PBEsol": -5.98}, "principal_values_in_HSE06_MHz": [-24.5, -8.61, -8.49], "axis_of_b_in_HSE06": "0.82 0.05 -0.57", "quadrupole_coupling_eQVzz/h_MHz": {"HSE06": 0.69, "DD-PBE0": 0.64, "r²SCAN": 0.5, "PBEsol": 0.34}, "η_in_HSE06": 0.62}, {"nucleus": "⁹¹Zr", "count": 1, "place_Å": "2.65 -1.84 -0.04", "from_the_nearest_atom_with_the_most_spin_Å": 2.78, "neighbours": "7 O at 2.06 to 2.29 Å and 1 C at 2.78 Å", "spin_on_each_atom": {"HSE06": 0.043, "DD-PBE0": 0.044, "r²SCAN": 0.045, "PBEsol": 0.057}, "spin_in_its_sphere_in_HSE06": {"s": 0.001, "d": 0.025, "f": 0.001}, "isotropic_a_MHz": {"HSE06": 11.6, "DD-PBE0": 12.1, "r²SCAN": 12.6, "PBEsol": 10.0}, "axial_b_MHz": {"HSE06": -2.58, "DD-PBE0": -2.61, "r²SCAN": -2.5, "PBEsol": -2.87}, "principal_values_in_HSE06_MHz": [14.8, 13.5, 6.44], "axis_of_b_in_HSE06": "0.75 0.24 0.62", "quadrupole_coupling_eQVzz/h_MHz": {"HSE06": -27.4, "DD-PBE0": -27.3, "r²SCAN": -26.6, "PBEsol": -27.2}, "η_in_HSE06": 0.43}, {"nucleus": "¹⁷O", "count": 1, "place_Å": "1.15 -3.04 1.02", "from_the_nearest_atom_with_the_most_spin_Å": 2.84, "neighbours": "4 Zr at 2.12 to 2.37 Å", "spin_on_each_atom": {"HSE06": 0.019, "DD-PBE0": 0.019, "r²SCAN": 0.019, "PBEsol": 0.021}, "spin_in_its_sphere_in_HSE06": {"s": 0.001, "p": 0.011}, "isotropic_a_MHz": {"HSE06": -9.48, "DD-PBE0": -9.41, "r²SCAN": -10.4, "PBEsol": -9.09}, "core's_part_of_a_in_HSE06_MHz": 1.71, "axial_b_MHz": {"HSE06": -2.53, "DD-PBE0": -2.56, "r²SCAN": -2.75, "PBEsol": -2.65}, "principal_values_in_HSE06_MHz": [-14.6, -7.05, -6.85], "axis_of_b_in_HSE06": "-0.47 0.81 -0.35", "quadrupole_coupling_eQVzz/h_MHz": {"HSE06": -1.06, "DD-PBE0": -1.07, "r²SCAN": -1.09, "PBEsol": -1.06}, "η_in_HSE06": 0.33}, {"nucleus": "¹⁷O", "count": 1, "place_Å": "-1.19 0.05 2.99", "from_the_nearest_atom_with_the_most_spin_Å": 2.98, "neighbours": "3 Zr at 2.03 to 2.17 Å", "spin_on_each_atom": {"HSE06": 0.02, "DD-PBE0": 0.02, "r²SCAN": 0.021, "PBEsol": 0.022}, "spin_in_its_sphere_in_HSE06": {"s": 0.001, "p": 0.011}, "isotropic_a_MHz": {"HSE06": -7.21, "DD-PBE0": -7.08, "r²SCAN": -8.65, "PBEsol": -6.53}, "core's_part_of_a_in_HSE06_MHz": 1.88, "axial_b_MHz": {"HSE06": -2.52, "DD-PBE0": -2.54, "r²SCAN": -2.79, "PBEsol": -2.65}, "principal_values_in_HSE06_MHz": [-12.2, -4.8, -4.58], "axis_of_b_in_HSE06": "-0.34 -0.27 0.90", "quadrupole_coupling_eQVzz/h_MHz": {"HSE06": 0.71, "DD-PBE0": 0.66, "r²SCAN": 0.49, "PBEsol": 0.44}, "η_in_HSE06": 0.4}, {"nucleus": "⁹¹Zr", "count": 1, "place_Å": "2.26 1.24 2.64", "from_the_nearest_atom_with_the_most_spin_Å": 3.31, "neighbours": "7 O at 2.03 to 2.34 Å", "spin_on_each_atom": {"HSE06": 0.012, "DD-PBE0": 0.012, "r²SCAN": 0.013, "PBEsol": 0.015}, "spin_in_its_sphere_in_HSE06": {"s": 0.002, "p": 0.001, "d": 0.009}, "isotropic_a_MHz": {"HSE06": -8.77, "DD-PBE0": -9.17, "r²SCAN": -7.82, "PBEsol": -8.64}, "axial_b_MHz": {"HSE06": -1.53, "DD-PBE0": -1.56, "r²SCAN": -1.44, "PBEsol": -1.77}, "principal_values_in_HSE06_MHz": [-11.8, -7.54, -6.95], "axis_of_b_in_HSE06": "0.43 0.72 0.55", "quadrupole_coupling_eQVzz/h_MHz": {"HSE06": 29.6, "DD-PBE0": 29.5, "r²SCAN": 28.8, "PBEsol": 28.9}, "η_in_HSE06": 0.65}], "agreement_between_methods": {"about": "Each is against HSE06. The overlap is 1 − Σ|s − s′|/Σ(|s| + |s′|) over all atoms, and is 1 where their spins are the same. The counts and the mean are over the shells above that have a principal value of 5 MHz or more in HSE06, and the mean is of the changes' sizes, in the principal value whose axis lies nearest to that of HSE06's largest. DD-PBE0 has nearly HSE06's share of exact exchange in this host, so their agreement is little test.", "DD-PBE0": {"overlap_of_the_atoms'_spins": 0.99, "shells_with_the_same_sign_of_a": "8 of 8", "same_strongest_shell": true, "mean_change_in_the_largest_principal_value_percent": 2}, "r²SCAN": {"overlap_of_the_atoms'_spins": 0.99, "shells_with_the_same_sign_of_a": "8 of 8", "same_strongest_shell": true, "mean_change_in_the_largest_principal_value_percent": 15}, "PBEsol": {"overlap_of_the_atoms'_spins": 0.94, "shells_with_the_same_sign_of_a": "8 of 8", "same_strongest_shell": true, "mean_change_in_the_largest_principal_value_percent": 8}}, "host_crystal": {"space_group": "P2_1/c", "primitive_cell_Å": ["5.1534 0.0000 -0.0098", "0.0000 5.2249 0.0000", "-0.8617 0.0000 5.2606"], "supercell_matrix": [[-1, -2, -1], [1, -2, 1], [-2, 1, 1]], "nearest_image_Å": 12.5}, "run_times": ["a rough start in PBEsol or PBEsol+U, an HSE06 relaxation, and the couplings in HSE06 and then in the three other methods, in VASP (144 atoms): 14,261 s on 16 vCPUs (AMD EPYC)."]}